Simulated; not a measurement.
{"formula": "CaV2O4", "space_group": "C222_1", "property": "band gap and magnetic moments under pressure", "method": {"name": "r²SCAN+U (U = 1 eV on V), from cells of slightly less and more volume with the shape and atoms relaxed, at 0 K", "program": "dft", "known_error": "In our tests of r²SCAN on nine mostly stiff crystals without moments, the gap's dE/d ln V was on average 1.0 eV from the measured one and its dE/dP 7 meV per GPa, though a soft crystal's error per GPa can be many times that, and those tests say nothing of a magnet's slopes."}, "notes": ["The remaining notes are on the crystal's structure and ground state.", "In our tests on oxides, the gap in r²SCAN with a U missed measured ones by 0.5 eV on average, and was about as often too wide as too narrow.", "r²SCAN+U can choose the wrong magnetic order, or give one to a crystal that really has none.", "With a U, an order of the d orbitals can distort a crystal far more than it really does."], "caution": "The crystal's structure or ground state is in some doubt; see the notes after the results.", "values": {"gap_slope_with_pressure_meV_per_GPa": -5.7, "gap_slope_with_log_volume_eV": 1.04, "least_direct_gap_slope_with_log_volume_eV": 1.15, "log_moment_slope_with_log_volume": 0.27, "hydrostatic_bulk_modulus_GPa": 183}, "structure": {"cell": {"a": 3.031, "b": 9.789, "c": 9.98}, "sites": [["Ca", "4b", 0, 0.1142, 0.25], ["V", "8c", 0.0014, 0.3678, 0.0687], ["O", "4a", 0.9737, 0, 0], ["O", "4b", 0, 0.4363, 0.25], ["O", "8c", 0.0108, 0.2686, 0.8929]], "relaxed_in": "r²SCAN+U (U = 1 eV on V)", "starting_structure": "a calculated one from the Open Quantum Materials Database"}, "ground_state": {"method": "r²SCAN+U", "program": "dft", "energy_above_hull_meV_per_atom": 9, "band_gap_eV": 1.4, "magnetic_order": "antiferromagnetic"}, "notes_on_the_results": {"notes": ["With 2% less and more volume (steps of 0.02 in ln V), and the shape and atoms relaxed, in the same magnetic order, the pressure changes by +3.83 and −3.50 GPa, which is a bulk modulus of 183 GPa. Each 1% of volume changes a by 0.33%, b by 0.36% and c by 0.31%.", "The r²SCAN+U gap changes by −22 meV when squeezed and by +20 meV when stretched, so dE/d ln V is 1.04 eV and dE/dP is −5.7 meV per GPa.", "The least direct gap changes by −23 meV when squeezed and by +23 meV when stretched, so its dE/d ln V is 1.15 eV and its dE/dP is −6.3 meV per GPa.", "The integral of the spin density's size, which is 0.58 μB per atom, changes by −0.55% when squeezed and by +0.53% when stretched, so d ln m/d ln V is 0.27.", "The remaining notes are on the crystal's structure and ground state.", "The crystal's relaxation began in space group Cmcm with 14 atoms in the primitive cell, and didn't keep that symmetry.", "The crystal lies 9 meV per atom above another structure of this formula, one from the Materials Project in space group P2_1/c."]}, "run_times": {"this_property": ["r²SCAN+U relaxation in a fixed cell, 7 runs (28 atoms, 120 k-points, spin-polarised): from 73 s (1 step) to 4.0 min (6 steps) on 16 vCPUs (AMD EPYC), summing to 21 min.", "r²SCAN+U single point with band energies, 3 runs (28 atoms, 120 k-points, bands at 50 k-points, spin-polarised): 55 to 97 s each on 16 vCPUs (AMD EPYC), summing to 3.6 min.", "Together these used 6.7 vCPU-hours."]}}